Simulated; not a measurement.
{"formula": "C19H15O2P", "space_group": "P-1", "property": "refractive index and optical absorption", "method": {"name": "r²SCAN+rVV10 by independent particles, moved to HSE06's gap, without excitons, local fields, phonons or spin–orbit coupling", "program": "dft", "known_error": "In our tests on three crystals of molecules or rare-gas atoms the refractive index was 6 to 9% too high, partly because their relaxed cells are denser than the measured ones."}, "notes": ["Local fields, which are strong in a molecule or a molecular ion, would lower the index most along its bonds, and can halve the birefringence, though they hardly changed a carbonate's.", "The onsets rest on HSE06's gap, which is too narrow in such crystals, and leave out excitons, which lower a real edge and so take back much of that error, or reverse it. In our two tests, that gap lay 0.3 and 0.4 eV above the measured edge of absorption.", "Coordinates of k are in the reciprocal axes of the conventional cell.", "The remaining notes are on the crystal's structure and ground state.", "In a crystal of molecules, the gap in r²SCAN+rVV10 was typically 35 to 45% narrower than by G₀W₀ in our tests."], "caution": "Some of these results are doubtful; see the notes after them.", "structure": {"cell": {"a": 5.461, "b": 10.669, "c": 13.043, "alpha": 92.66, "beta": 100.91, "gamma": 102.17}, "sites": [["C", "2i", 0.0225, 0.4691, 0.1736], ["C", "2i", 0.0143, 0.73, 0.5179], ["C", "2i", 0.0398, 0.0879, 0.7736], ["C", "2i", 0.028, 1.0132, 0.1667], ["C", "2i", 0.0756, 0.8067, 0.2273], ["C", "2i", 0.1116, 0.548, 0.2695], ["C", "2i", 0.1431, 0.3711, 0.15], ["C", "2i", 0.13, 0.7901, 0.6174], ["C", "2i", 0.1454, 0.7423, 0.4354], ["C", "2i", 0.2016, 0.514, 0.9028], ["C", "2i", 0.2117, 1.0102, 0.1063], ["C", "2i", 0.2615, 0.8051, 0.1674], ["C", "2i", 0.3116, 0.5179, 0.3407], ["C", "2i", 0.3491, 0.348, 0.2206], ["C", "2i", 0.3277, 0.9061, 0.1068], ["C", "2i", 0.3794, 0.8631, 0.6355], ["C", "2i", 0.3992, 0.8126, 0.4557], ["C", "2i", 0.4301, 0.4204, 0.317], ["C", "2i", 0.5156, 0.8719, 0.5551], ["H", "2i", 0.0659, 0.9067, 0.8345], ["H", "2i", 0.0226, 0.7806, 0.6796], ["H", "2i", 0.0731, 0.314, 0.0752], ["H", "2i", 0.1825, 0.3242, 0.4966], ["H", "2i", 0.1866, 0.086, 0.7282], ["H", "2i", 0.2608, 0.0882, 0.0582], ["H", "2i", 0.3553, 0.725, 0.1679], ["H", "2i", 0.2888, 0.0725, 0.4305], ["H", "2i", 0.3805, 0.5741, 0.4159], ["H", "2i", 0.4443, 0.2735, 0.2011], ["H", "2i", 0.4696, 0.913, 0.712], ["H", "2i", 0.4554, 0.5943, 0.0238], ["H", "2i", 0.4715, 0.9029, 0.0603], ["H", "2i", 0.5047, 0.8227, 0.3927], ["H", "2i", 0.4108, 0.598, 0.6266], ["P", "2i", 0.0425, 0.3233, 0.6953], ["O", "2i", 0.2921, 0.4177, 0.8981], ["O", "2i", 0.3, 0.611, 0.9753]], "relaxed_in": "r²SCAN+rVV10", "starting_structure": "a measured one from the Crystallography Open Database"}, "values": {"refractive_index_at_long_wavelengths": 1.84, "electronic_permittivity": 3.4, "refractive_index_at_589_nm": 1.91, "refractive_index_at_589_nm_by_polarisation": {"at 51° from a": 1.82, "at 40° from c": 1.92, "at 44° from b": 1.99}, "birefringence_at_long_wavelengths": 0.143, "birefringence_at_589_nm": 0.169, "abbe_number": 17, "onset_of_direct_absorption_at_1_per_μm_eV": 3.36, "onset_above_band_gap_eV": 0.03, "onset_of_direct_absorption_at_10_per_μm_eV": 3.61, "direct_absorption_at_589_nm_per_μm": 0, "efficiency_of_an_ideal_solar_cell_0.5_μm_thick_by_direct_absorption_percent": 1.8}, "ground_state": {"method": "r²SCAN+rVV10", "program": "dft", "energy_above_hull_meV_per_atom": 211, "magnetic_order": "none"}, "notes_on_the_results": {"notes": ["Every transition is moved up by 0.79 eV, which makes the least direct gap 3.35 eV, as in HSE06. That is also its band gap, to within 0.02 eV.", "The transition across r²SCAN+rVV10's least direct gap, at the zone-boundary point k = (−0.5, 0.5, 0.5), is forbidden or nearly so: its Kane energy 2|p|²/m is under 0.01 eV. The first transition at that point whose mean Kane energy is 1 eV or more lies 1.71 eV higher.", "Some polarisation reaches 1 per μm at 3.35 eV, but from 3.92 to 4.15 eV none does, and only at 4.23 eV do they all. The first polarisation lies at 45° from b and the last at 45° from b, 56° apart. In between, the strongest absorption falls back to 0.00 per μm, at 4.03 eV.", "Up to 10 eV, the mean ε₂, smoothed by 0.1 eV, has peaks of 1.0 at 3.7 eV, 6.2 at 6.0 eV and 1.2 at 7.9 eV.", "A weaker band lies below the main absorption, and the onset at 1 per μm may be either's.", "The remaining notes are on the crystal's structure and ground state.", "Its volume ends 9% smaller than in the measured structure from which it began. The calculation leaves out thermal and zero-point expansion."]}, "run_times": {"this_property": ["HSE06 single point with band energies (74 atoms, 12 k-points, bands at 4 k-points): 40 s on 32 vCPUs (Intel Xeon).", "r²SCAN+rVV10 single point with independent-particle optics (74 atoms, 30 k-points, 285 bands, k·p interpolation between the k-points): 53 s on 16 vCPUs (Intel Xeon).", "r²SCAN+rVV10 single point with independent-particle optics (74 atoms, 30 k-points, 1 k-point for the optics, 103 empty bands): 65 s on 16 vCPUs (Intel Xeon).", "Together these used 53 vCPU-minutes."]}}